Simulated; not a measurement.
{"material": "Pnma SrRuO₃(010) on Fm-3m Fe₃Al(100)", "family": "joints between two conductors", "design": {"substrate": "Fe3Al", "film": "SrRuO3", "fit": 1}, "method": "One abrupt interface between two stoichiometric slabs in vacuum, at 0 K, with the film strained to the substrate. Indices are on the axes of each space group's standard setting. Each crystal was relaxed beforehand in r²SCAN+rVV10 in VASP. The learned potential PET-MAD ranked its faces and endings, and with D3 chose the arrangement, and but for magnetic metals and some other magnets set the film's thinning and inner displacements and each slab's far face, which DFT holds as they are. r²SCAN+rVV10 in our DFT code (PAW, 480 eV, dipole correction) relaxed up to 6 Å on each side of the interface, and the same atoms of each slab alone, for up to three pairs of endings. The values are those of the pair with the highest work of separation less the cost of its two cuts, which is the potential's less what the bare slabs gain in DFT.", "check_against_measurements": {"summary": "The works were compared with published values for 30 pairs. The 6 pairs of solid elements, whose values rest on estimated surface energies, were 0.27 J/m² off (root mean square), but the 24 of a metal on a carbide, nitride or boride, mostly measured as liquid drops and then raised by 28% (the median by which the solid metals' calculated surface energies exceed their liquids' measured surface tensions), were 1.3 J/m² too high on average, and their differences hardly beat predicting none (1.15 against 1.26 J/m²). The work functions of 41 faces, nearly all of elements, were 0.31 eV off, and 0.11 eV too low on average. Works between other compounds, and the distance, are unchecked. About a fifth of the library was added after this comparison: most of its magnets, ordered alloys and semimetals, every crystal of over 24 atoms, and those with Pr, Nd or a noble gas.", "properties": {"work of separation": {"bar": "missed, with an error in a change of 1.18 J/m², against a bar of 0.45 and 1.44 for predicting no change", "least_change_taken_as_resolved": "1.45 J/m²"}, "contact potential": {"bar": "missed, with an error in a change of 0.41 eV, against a bar of 0.30 and 0.82 for predicting no change", "least_change_taken_as_resolved": "0.45 eV"}}}, "warnings": ["r²SCAN often makes a magnetic metal's moments too large, as it may Fe₃Al's.", "Only one relative direction of the two magnets' spins was tried, with their net moments parallel.", "Nothing tests how far the two crystals would react in time, or whether this interface could be grown. Other faces, endings or oxygen contents can give very different values."], "substrate": {"formula": "Fe3Al", "space_group": "Fm-3m", "lattice_lengths_A": [5.755, 5.755, 5.755], "face": "(100)", "cells_in_the_ending": 1, "outer_planes_before_relaxing": "Fe₂, FeAl at 1.4 Å, Fe₂ at 2.9 Å", "on_the_relaxed_bare_face": "each element's outermost atom lies at a depth of 0.0 Å for Fe and 1.5 Å for Al", "bare_work_function_eV": 4.07}, "film": {"formula": "SrRuO3", "space_group": "Pnma", "lattice_lengths_A": [5.531, 7.848, 5.568], "face": "(010)", "cells_in_the_ending": 1, "outer_planes_before_relaxing": "Ru₂O₂, O₂ at 0.5 Å, Sr₂O₂ at 2.2 Å", "on_the_relaxed_bare_face": "each element's outermost atom lies at a depth of 0.0 Å for O, 0.3 Å for Ru and 2.0 Å for Sr", "note": "The lattice lengths are the unstrained crystal's, and the bare levels the strained film's.", "bare_work_function_eV": 4.97}, "fit": "1 cell of SrRuO₃(010) on 2 of Fe₃Al(100), with [001] along [001], in 33.1 Å² and 62 atoms; the film is strained by +4.0% and +3.4% in the plane and −4.1% along its normal", "values": {"work_of_separation_J_per_m2": 4.62, "shortest_distance_across_A": 1.84, "contact_potential_eV": 0.9}, "standard_errors": {}, "definitions": {"work_of_separation_J_per_m2": "The energy to part the interface into two relaxed slabs, with the film still strained.", "shortest_distance_across_A": "The shortest distance between an atom of the substrate and one of the film.", "contact_potential_eV": "The film's work function less the substrate's, on the bare faces that join."}, "search": ["the learned potential PET-MAD, with D3's dispersion, relaxed 32 placings of 4 pairs of endings, and has a work of separation of 6.83 J/m² for this one", "Fe₃Al ends, before relaxing and in one cell of its face, in Fe₂, FeAl at 1.4 Å, Fe₂ at 2.9 Å", "SrRuO₃ ends, before relaxing and in one cell of its face, in Ru₂O₂, O₂ at 0.5 Å, Sr₂O₂ at 2.2 Å", "the potential has no spin, and was given Cr in place of Fe", "in the search, magnetic Fe₃Al kept its bulk's structure throughout", "in the search, ferromagnetic SrRuO₃ kept its bulk's structure throughout"], "other_endings": ["in the same DFT with Fe₃Al ending in FeAl, Fe₂ at 1.4 Å, FeAl at 2.9 Å, which ranks 0.23 J/m² behind: contact potential +1.13 eV and work of separation 4.34 J/m², with a bare work function of 3.84 eV for Fe₃Al and O–Al nearest across (its joined cell's furthest atom, of O, moved 0.22 Å)"], "bonding": "shortest distance across 1.84 Å (O–Fe, the film's atom first); contacts within 1.17 times their covalent radii and 0.7 Å of both atoms' shortest: O–Fe 12.1 per nm² at 1.84–1.91 Å", "magnetism": ["bulk Fe₃Al is ferromagnetic, with 2.6 µB on Fe and 7.3 µB for each formula unit, which came lowest from 10 collinear starts in VASP's r²SCAN before it was relaxed, by 131 meV for each magnetic atom; longer and non-collinear orders weren't tried, and the real crystal's may differ", "in our DFT code's spheres, which differ from VASP's, its magnetic atoms nearest the interface have 2.8 to 2.9 µB on Fe, against 3.1 µB on Fe at the bare face; inside the slab they have 2.6 µB on Fe", "with spins started as in the bulk, the joined cell has 72.4 µB, and its parts 74.4"], "moments_of_the_structures_atoms_bohr_magnetons": [3.01, -0.1, 2.55, 2.55, 2.62, -0.11, 2.65, 2.65, 2.61, -0.11, 2.59, 2.59, 2.74, -0.11, 2.87, 2.87, 3.01, -0.1, 2.55, 2.55, 2.62, -0.11, 2.63, 2.63, 2.61, -0.11, 2.64, 2.64, 2.74, -0.11, 2.78, 2.78, 0.0, 0.0, 0.13, 0.13, 0.07, 0.07, 1.08, 1.08, 0.09, 0.09, 0.0, 0.0, 0.26, 0.26, 0.14, 0.14, 1.05, 1.05, 0.16, 0.16, 0.01, 0.01, 0.07, 0.07, 0.16, 0.16, 0.78, 0.78, 0.17, 0.17], "structure": {"cell_A": [[4.069, 4.069, 0.0], [-4.069, 4.069, 0.0], [0.0, 0.0, 34.56]], "symbols": "Fe Al Fe Fe Fe Al Fe Fe Fe Al Fe Fe Fe Al Fe Fe Fe Al Fe Fe Fe Al Fe Fe Fe Al Fe Fe Fe Al Fe Fe Sr Sr O O O O Ru Ru O O Sr Sr O O O O Ru Ru O O Sr Sr O O O O Ru Ru O O", "substrate_atoms": 32, "positions_from_the_learned_potential_A": [[0.0, 0.0, 6.62], [-2.03, 6.1, 6.62], [-2.03, 4.07, 8.06], [-0.0, 2.03, 8.06], [-2.03, 6.1, 9.5], [-4.07, 4.07, 9.5], [-0.0, 2.03, 10.93], [-2.03, 4.07, 10.93], [0.0, 0.0, 12.37], [-2.03, 6.1, 12.37], [-2.03, 4.07, 13.81], [0.0, 2.03, 13.81], [-2.03, 6.1, 15.25], [0.0, 0.0, 15.25], [-0.0, 2.03, 16.69], [-2.03, 4.07, 16.69], [-0.0, 4.07, 6.62], [2.03, 6.1, 6.62], [2.03, 4.07, 8.06], [-0.0, 6.1, 8.06], [2.03, 6.1, 9.5], [0.0, 4.07, 9.5], [-0.0, 6.1, 10.93], [2.03, 4.07, 10.93], [-0.0, 4.07, 12.37], [-2.03, 2.03, 12.37], [2.03, 4.07, 13.81], [0.0, 6.1, 13.81], [2.03, 6.1, 15.25], [-0.0, 4.07, 15.25], [-0.0, 6.1, 16.69], [2.03, 4.07, 16.69], [-2.05, 6.08, 27.94], [-2.02, 2.03, 27.94], [0.33, 4.17, 27.94], [-0.12, 7.79, 27.94], [-0.14, 1.93, 26.28], [-1.94, 4.2, 26.28], [0.09, 8.03, 26.06], [0.09, 3.96, 26.06], [0.33, 6.0, 25.84], [2.13, 3.73, 25.84], [-1.84, 5.92, 24.18], [2.2, 5.89, 24.18], [-0.15, 3.75, 24.18], [-3.77, 4.2, 24.18], [2.13, 3.73, 22.51], [0.33, 6.0, 22.51], [0.09, 3.96, 22.29], [0.09, 8.03, 22.29], [-1.94, 4.2, 22.08], [-0.14, 1.93, 22.08], [-2.05, 6.08, 20.41], [-2.02, 2.03, 20.41], [0.33, 4.17, 20.41], [-0.12, 7.79, 20.41], [-0.14, 1.93, 18.75], [-1.94, 4.2, 18.75], [0.09, 8.03, 18.53], [0.09, 3.96, 18.53], [0.33, 6.0, 18.31], [2.13, 3.73, 18.31]], "relaxed_positions_A": [[0.0, 0.0, 6.62], [-2.03, 6.1, 6.62], [-2.03, 4.07, 8.06], [0.0, 2.03, 8.06], [-2.03, 6.1, 9.5], [-4.07, 4.07, 9.5], [0.0, 2.03, 10.93], [-2.03, 4.07, 10.93], [-0.0, -0.0, 12.39], [-2.02, 6.11, 12.38], [-2.03, 4.07, 13.81], [-0.0, 2.03, 13.81], [-2.06, 6.09, 15.26], [0.05, 0.03, 15.29], [-0.03, 2.02, 16.91], [-2.02, 4.1, 16.91], [0.0, 4.07, 6.62], [2.03, 6.1, 6.62], [2.03, 4.07, 8.06], [0.0, 6.1, 8.06], [2.03, 6.1, 9.5], [0.0, 4.07, 9.5], [0.0, 6.1, 10.93], [2.03, 4.07, 10.93], [0.0, 4.07, 12.39], [-2.04, 2.02, 12.38], [2.04, 4.07, 13.86], [-0.0, 6.1, 13.86], [2.05, 6.12, 15.26], [-0.03, 4.02, 15.29], [0.01, 6.09, 16.76], [2.05, 4.06, 16.76], [-2.14, 6.18, 28.15], [-2.12, 2.14, 28.15], [0.24, 4.28, 28.15], [-0.21, 7.9, 28.15], [-0.24, 2.04, 26.48], [-2.04, 4.31, 26.48], [-0.0, 8.14, 26.26], [-0.0, 4.07, 26.26], [0.23, 6.11, 26.05], [2.03, 3.84, 26.05], [-1.93, 6.03, 24.38], [2.11, 6.0, 24.38], [-0.24, 3.86, 24.38], [-3.86, 4.31, 24.38], [2.06, 3.94, 22.7], [0.13, 6.08, 22.7], [-0.01, 4.06, 22.45], [0.01, 8.15, 22.45], [-2.04, 4.2, 22.22], [-0.13, 2.04, 22.22], [-2.1, 6.18, 20.56], [-2.11, 2.1, 20.56], [0.36, 4.23, 20.54], [-0.16, 7.77, 20.54], [-0.2, 2.02, 18.82], [-2.02, 4.27, 18.82], [-0.01, 8.13, 18.56], [0.0, 4.08, 18.56], [0.31, 6.09, 18.58], [2.05, 3.76, 18.58]], "largest_force_eV_per_A": 0.066}, "run_times": ["structure search with the learned potential PET-MAD and D3 (62 atoms): 91 s on 16 vCPUs (AMD EPYC).", "r²SCAN+rVV10 relaxation of a slab in our DFT code, 5 runs (30 to 62 atoms): 101 to 1,206 s each on 16 vCPUs (Intel Xeon).", "r²SCAN+rVV10 single point of a slab in our DFT code, 5 runs (30 to 62 atoms): 56 to 548 s each on 16 vCPUs (Intel Xeon)."]}